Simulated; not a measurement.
{"formula": "LiHgPd2F8", "space_group": "C2/m", "property": "magnetic ground state among collinear orders", "method": {"name": "r²SCAN", "program": "dft", "known_error": "On insulators without a U in our tests, it told rightly whether a magnet has a net moment or is an antiferromagnet in 124 of 135, missed measured ordered moments by 0.4 μB on average, and gave an order to 9 of 22 that really have none. Its competing phases and elements may have used any of our builds. Put on one zero, their energies agreed within 0.13 meV per atom in nine of ten, but about one magnetic run in fifty ended in another state."}, "notes": ["The moments are spins alone, and a site's is that within a sphere whose radius is about 0.4 of its atom's shortest bond.", "A label such as F1 counts that element's sites, in the structure's order.", "The values with spin–orbit coupling rest on a further run, with no atom moved and the spins started along c. All the others leave it out."], "caution": "Some of these results are doubtful; see the notes after them.", "structure": {"cell": {"a": 6.908, "b": 6.549, "c": 7.109, "beta": 94.3}, "sites": [["Li", "2a", 0, 0, 0], ["Hg", "2c", 0, 0, 0.5], ["Pd", "4i", 0.4899, 0, 0.2347], ["F", "4i", 0.2973, 0, 0.0184], ["F", "4i", 0.3269, 0, 0.5346], ["F", "8j", 0.0071, 0.1998, 0.7702]], "relaxed_in": "r²SCAN", "starting_structure": "a calculated one from the Alexandria database"}, "values": {"magnetic_order": "antiferromagnetic", "kind_of_order_is_decided_in_this_method": false, "net_moment_μB_per_formula_unit": 0.0, "site_moments_μB": {"Pd": [0.31, -0.31], "F1": [0.04, -0.04], "F2": [0.04, -0.04]}, "with_spin_orbit": {"sizes_of_spin_moments_μB": {"Pd": 0.31}}, "without_it_on_the_same_k_points": {"sizes_of_spin_moments_μB": {"Pd": 0.31}}, "list_of_orders": [{"order": "the ground state's order (spins opposed in none of the Pd–Pd pairs at 3.35 Å, half at 4.76 Å and half at 5.58 Å)", "energy_meV_per_magnetic_atom": -0.3}, {"order": "spins opposed in none of the Pd–Pd pairs at 3.35 Å, all at 4.76 Å and all at 5.58 Å", "energy_meV_per_magnetic_atom": -0.3}, {"order": "parallel spins", "energy_meV_per_magnetic_atom": 0}, {"order": "spins opposed in half of the Pd–Pd pairs at 3.35 Å, half at 4.76 Å and none at 5.58 Å", "energy_meV_per_magnetic_atom": 0.1}, {"order": "spins opposed in all of the Pd–Pd pairs at 3.35 Å, half at 4.76 Å and half at 5.58 Å", "energy_meV_per_magnetic_atom": 0.4}]}, "ground_state": {"method": "r²SCAN", "program": "dft", "energy_above_hull_meV_per_atom": 60}, "notes_on_the_results": {"notes": ["By their coarse meshes of k-points, the list's energies can be several meV off.", "The lowest orders that were compared lie within 1 meV per magnetic atom of each other, so in this method the crystal would order only below about 10 K, if at all, unless other pairs of spins couple more strongly.", "The magnetic order is undecided, since the lowest states are too close to rank with confidence. One of them has a net moment of 1.0 μB per formula unit, and the values are for another. Spins are parallel out to 3.76 Å, and opposed in half of the Pd–Pd pairs at 4.76 Å and in half at 5.58 Å. The spins form alternating (110) layers, 4.7 Å apart.", "This is the lowest state found from 16 collinear starts. The list's distances and energies, per Pd, are from rougher runs with fewer k-points, on the structure relaxed from parallel spins. With the full k-points, and relaxed only where that promised a gain, this state lies 0.3 meV per Pd below parallel spins. Relaxing this order promised next to no gain, so its structure is the one to which the parallel start relaxed. The gap depends on the order: in r²SCAN and on the same k-points, another state, with a net moment of 1.0 μB per formula unit, has a gap that is 0.07 eV narrower. The list leaves out further states, from +0.3 up.", "Without a U, the gap in r²SCAN of a compound with moments on an open d shell can be several times too narrow."]}}